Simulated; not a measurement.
{"formula": "Tl2PbI2Br2", "space_group": "I4/mmm", "property": "refractive index and optical absorption", "method": {"name": "r²SCAN+rVV10 by independent particles, moved to HSE06's gap, without excitons, local fields, phonons or spin–orbit coupling", "program": "dft", "known_error": "In our tests on 54 crystals with direct gaps over 1.2 eV, it missed the refractive index measured below the gap by 3% on average, while Abbe numbers were about a quarter too high, and absorption near the edge was often only half the measured."}, "notes": ["Local fields would lower the index and the absorption most for light polarised perpendicular to its layers. In our tests on four layered semiconductors, that index less the one within the layers was 0.2 to 0.6 too high, so a large birefringence may be half the real one, and a small one many times too small or of the wrong sign. If p, d or f levels of Tl, Pb and I form a band edge, spin–orbit coupling mixes them, which can shrink the spread between polarisations.", "The onsets share the error of HSE06's gap. In our tests on ten halides of Tl or Pb, HSE06 without spin–orbit coupling missed the measured gap by 0.3 eV on average, either way.", "If this is a halide perovskite, its gap with the coupling is far too narrow: in our tests by 0.5 eV with germanium, and in static cubic cells by 1.1 to 2.1 with tin and 1.5 with lead.", "Coordinates of k are in the reciprocal axes of the conventional cell.", "The remaining notes are on the crystal's structure and ground state.", "Without spin–orbit coupling, the gap in r²SCAN+rVV10 of a halide of Tl or Pb is typically about 10% too narrow.", "With spin–orbit coupling a gap in r²SCAN+rVV10 is usually too narrow, so it needn't be nearer the real one than the gap without."], "caution": "Some of these results are doubtful; see the notes after them.", "structure": {"cell": {"a": 5.782, "c": 17.361}, "sites": [["Tl", "4e", 0, 0, 0.3702], ["Pb", "2a", 0, 0, 0], ["I", "4e", 0, 0, 0.1819], ["Br", "4c", 0, 0.5, 0]], "relaxed_in": "r²SCAN+rVV10", "starting_structure": "a calculated one from the Alexandria database"}, "values": {"refractive_index_at_long_wavelengths": 2.31, "electronic_permittivity": 5.33, "refractive_index_at_589_nm": 2.53, "refractive_index_at_589_nm_by_polarisation": {"across c": 2.43, "along c": 2.72}, "birefringence_at_long_wavelengths": 0.242, "birefringence_at_589_nm": 0.291, "abbe_number": null, "onset_of_direct_absorption_at_1_per_μm_eV": 2.55, "onset_above_band_gap_eV": 0.01, "onset_of_direct_absorption_at_10_per_μm_eV": 3.4, "direct_absorption_at_589_nm_per_μm": 0, "efficiency_of_an_ideal_solar_cell_0.5_μm_thick_by_direct_absorption_percent": 11.5}, "ground_state": {"method": "r²SCAN+rVV10", "program": "dft", "energy_above_hull_meV_per_atom": 103, "magnetic_order": "none"}, "notes_on_the_results": {"notes": ["Every transition is moved up by 0.26 eV, which makes the least direct gap 2.54 eV, as in HSE06. That is also its band gap.", "The transition across r²SCAN+rVV10's least direct gap, at the zone-boundary point k = (0.5, 0.5, 0), is allowed: its Kane energy 2|p|²/m is 5.97 eV, as a mean over polarisations (9.0 across c and 0.00 along c). That is summed over the 2 transitions within about 0.03 eV of the lowest.", "Some polarisation reaches 1 per μm at 2.54 eV, and at 3.23 eV all of them do, a spread of 0.69 eV. By axis, it is first reached at 2.54 eV across c and 3.23 eV along c.", "Up to 10 eV, the mean ε₂, smoothed by 0.1 eV, has peaks of 11 at 4.0 eV, 9.4 at 4.8 eV and 4.3 at 8.5 eV.", "The mean index rises by 0.3471 from 656 to 486 nm, for an Abbe number of 4.4, which doesn't count, since the crystal absorbs at or near those wavelengths.", "Sunlight (AM1.5G) offers 5.7 mA/cm² above the band gap of 2.54 eV, of which a film 500 nm thick on a mirror, with no reflection at its front, absorbs 5.6. With only the radiative loss of a perfect absorber with that gap, a film's efficiency would be 11.5%.", "Spin–orbit coupling, which is left out, narrows the least direct gap by 0.93 eV, and may move the onsets by as much. The absorption at 589 nm could then be much stronger. A solar cell's efficiency could be far from this one."]}, "run_times": {"this_property": ["HSE06 single point with band energies (7 atoms, 32 k-points, bands at 3 k-points): 13 s on 16 vCPUs (Intel Xeon).", "r²SCAN+rVV10 single point with independent-particle optics (7 atoms, 75 k-points, 93 bands, k·p interpolation between the k-points): 42 s on 4 vCPUs (Intel Xeon).", "r²SCAN+rVV10 single point with independent-particle optics (7 atoms, 75 k-points, 1 k-point for the optics, 16 empty bands): 20 s on 4 vCPUs (Intel Xeon).", "Together these used 7.6 vCPU-minutes."]}}